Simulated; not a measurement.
{"material": "amorphous Ga₀.₈Si₀.₂O₀.₉₇N₀.₄₂ on 4H-SiC", "family": "amorphous insulators on GaN and silicon carbide", "design": {"channel": "4H-SiC", "host": "Ga", "guest": "Si", "share": 0.2, "nitrogen": 0.3}, "what": "one cell of amorphous Ga₀.₈Si₀.₂O₀.₉₇N₀.₄₂", "formula": "Ga42N22O52Si11", "method": "Quenched from the melt with the learned potential PET-MAD, which also gave the vibrations, and relaxed with its cell in r²SCAN (our DFT code). The gap with vibrations is from one snapshot, so its difference from the gap at rest is noisy. A gap is at Γ. It passes over one filled level for every 20 anions, and up to as many empty ones that are spread over fewer than ten atoms. The optical permittivity is from r²SCAN in VASP.", "check_against_measurements": {"summary": "Barriers for holes were compared with 18 photoemission values from three groups, mostly of simple oxides on GaN. A change of insulator within one group's values was 0.63 eV off, against 1.03 eV for predicting no change, but among the metal oxides alone it was hardly better than predicting no change. Barriers for electrons failed the same check (1.6 eV off, no better than no change), and oxynitrides, the interface's own dipole and the other properties are unchecked.", "properties": {"barrier for holes": {"bar": "missed, with an error in a change of 0.63 eV, where 0.5 was allowed and predicting no change gives 1.03", "least_change_taken_as_resolved": "0.65 eV"}}, "failed": {"barrier for electrons": "an error in a change of 1.63 eV, against a bar of 0.50 and 1.60 for predicting no change"}}, "known_limit": "Against 12 measured cases on GaN and SiC, ten of this method's conduction edges were within about 0.8 eV, as often high as low. MgO's was about 3 eV too low, and that of an oxide of Al and Ti 1.5 eV too high. So a change in the barrier for electrons between insulators was no better than predicting none.", "caveats": ["By our own rule, a cell is partly crystallised if its cations' strongest Bragg peak is over half a perfect crystal's. Glassy ones have 0.15 to 0.4 of it, and some lie between.", "The hybrid's gaps of these glasses can miss those of real films by about 2 eV either way. Silica's is 9.9 eV against a measured 8.9 (Afanas'ev and Stesmans, 2000), and MgO's barriers on GaN are 2.3 eV for holes and 0.1 for electrons, against a measured 1.2 and 2.8 (Supardan and colleagues, 2019)."], "quench_ps": 13.8, "partly_crystallised": false, "density_g_cm3": 4.21, "optical_permittivity_zz": 3.487, "gap_ev": {"r2scan": 2.238, "hse06": 3.214, "dielectric_dependent_pbe0": 4.273, "dielectric_dependent_pbe0_with_vibrations": 3.977}, "cations": {"Ga": {"anions_around": 4.048, "median_bond_angstrom": 1.898}, "Si": {"anions_around": 4.0, "median_bond_angstrom": 1.649}}, "largest_force_left_ev_angstrom": 0.021, "structure_from_learned_potential": {"lattice_angstrom": [[12.036, 0.0, 0.0], [0.0, 12.036, 0.0], [0.0, 0.0, 12.036]], "sites_fractional": [["Ga", 0.4405, 0.0801, 0.4059], ["Si", 0.3636, 0.9811, 0.9672], ["Ga", 0.7193, 0.6081, 0.3656], ["O", 0.7108, 0.9207, 0.2598], ["O", 0.3492, 0.0131, 0.5229], ["O", 0.9898, 0.6965, 0.4921], ["Ga", 0.9794, 0.5895, 0.3855], ["O", 0.2253, 0.6267, 0.5036], ["N", 0.6151, 0.5498, 0.4696], ["O", 0.9676, 0.0578, 0.6219], ["Ga", 0.8208, 0.7405, 0.5732], ["Ga", 0.2745, 0.7849, 0.0198], ["O", 0.6673, 0.7498, 0.6264], ["N", 0.9066, 0.8498, 0.6492], ["Ga", 0.3307, 0.5734, 0.6104], ["Ga", 0.6702, 0.252, 0.025], ["Ga", 0.8502, 0.3599, 0.9322], ["O", 0.9386, 0.857, 0.2466], ["Si", 0.7354, 0.6616, 0.0904], ["O", 0.311, 0.0433, 0.3107], ["Si", 0.3606, 0.4068, 0.215], ["Ga", 0.8637, 0.9039, 0.7963], ["N", 0.2334, 0.9293, 0.9723], ["Ga", 0.0382, 0.2412, 0.0957], ["N", 0.2814, 0.5012, 0.7477], ["N", 0.7864, 0.352, 0.0856], ["O", 0.29, 0.6799, 0.9003], ["O", 0.4958, 0.5189, 0.9014], ["Si", 0.2785, 0.3536, 0.7655], ["N", 0.0623, 0.5721, 0.9158], ["N", 0.3353, 0.2759, 0.6606], ["Ga", 0.6063, 0.229, 0.3754], ["N", 0.065, 0.4577, 0.4166], ["Si", 0.8132, 0.5084, 0.7073], ["O", 0.9554, 0.238, 0.731], ["Ga", 0.2933, 0.1551, 0.5709], ["O", 0.7241, 0.5799, 0.9839], ["N", 0.8395, 0.0411, 0.8567], ["O", 0.5526, 0.9074, 0.722], ["O", 0.0848, 0.0351, 0.3301], ["O", 0.5961, 0.1174, 0.7466], ["Ga", 0.9948, 0.6997, 0.9678], ["Ga", 0.5765, 0.8328, 0.9727], ["O", 0.8721, 0.6323, 0.6814], ["O", 0.225, 0.823, 0.3911], ["Ga", 0.0046, 0.0131, 0.2062], ["Ga", 0.7489, 0.1436, 0.7933], ["Ga", 0.4286, 0.4008, 0.9739], ["N", 0.5355, 0.1421, 0.2543], ["Ga", 0.4267, 0.3293, 0.5439], ["Ga", 0.4539, 0.1859, 0.1306], ["Ga", 0.4716, 0.5359, 0.3926], ["O", 0.3772, 0.22, 0.4458], ["O", 0.3632, 0.4613, 0.0942], ["Si", 0.969, 0.9403, 0.5577], ["O", 0.1023, 0.1173, 0.8616], ["O", 0.2915, 0.7286, 0.1554], ["O", 0.1458, 0.2533, 0.3199], ["Ga", 0.1363, 0.7503, 0.5074], ["O", 0.1611, 0.1119, 0.5115], ["O", 0.1465, 0.3205, 0.7771], ["Ga", 0.4036, 0.6132, 0.8165], ["Ga", 0.9911, 0.7303, 0.7178], ["O", 0.0136, 0.6469, 0.2526], ["O", 0.4283, 0.8601, 0.9987], ["O", 0.5238, 0.287, 0.0327], ["Ga", 0.1774, 0.6002, 0.8155], ["Ga", 0.7591, 0.4438, 0.2112], ["N", 0.5859, 0.3032, 0.5294], ["Ga", 0.9285, 0.3902, 0.4811], ["Ga", 0.1072, 0.3969, 0.2747], ["N", 0.7106, 0.5899, 0.211], ["O", 0.5672, 0.7243, 0.8475], ["O", 0.2537, 0.4594, 0.2853], ["O", 0.848, 0.4992, 0.3646], ["Si", 0.631, 0.802, 0.7477], ["O", 0.8894, 0.9541, 0.451], ["Ga", 0.3177, 0.7444, 0.2973], ["O", 0.3895, 0.0752, 0.0576], ["Ga", 0.0636, 0.4463, 0.9971], ["Ga", 0.0577, 0.1683, 0.4139], ["N", 0.0528, 0.3911, 0.1366], ["Si", 0.913, 0.1804, 0.6154], ["Si", 0.0541, 0.2358, 0.8263], ["O", 0.7762, 0.1697, 0.6414], ["O", 0.7404, 0.8201, 0.8192], ["Ga", 0.2221, 0.4839, 0.4416], ["O", 0.4075, 0.0255, 0.8439], ["Ga", 0.2176, 0.9787, 0.432], ["Ga", 0.114, 0.0235, 0.9823], ["O", 0.1316, 0.693, 0.6973], ["Ga", 0.8416, 0.0432, 0.0082], ["N", 0.4437, 0.657, 0.6716], ["Ga", 0.5792, 0.617, 0.613], ["O", 0.8737, 0.7015, 0.0875], ["O", 0.0688, 0.7702, 0.0811], ["N", 0.7314, 0.1183, 0.0994], ["O", 0.6622, 0.7726, 0.0771], ["Ga", 0.2352, 0.1549, 0.2395], ["O", 0.9489, 0.1754, 0.2147], ["O", 0.3351, 0.3285, 0.8852], ["Ga", 0.6233, 0.1533, 0.5881], ["O", 0.0975, 0.8987, 0.5374], ["O", 0.3381, 0.2704, 0.1938], ["O", 0.1503, 0.1352, 0.1099], ["N", 0.3693, 0.4676, 0.4975], ["Ga", 0.8184, 0.8729, 0.3483], ["O", 0.8584, 0.4643, 0.8245], ["O", 0.4341, 0.6761, 0.3553], ["N", 0.9412, 0.2365, 0.489], ["Ga", 0.8109, 0.2275, 0.1911], ["O", 0.9655, 0.7961, 0.8561], ["O", 0.7314, 0.2663, 0.8836], ["Ga", 0.6356, 0.5716, 0.863], ["O", 0.6032, 0.9769, 0.9224], ["Si", 0.9773, 0.7478, 0.176], ["O", 0.7267, 0.3064, 0.2982], ["N", 0.9772, 0.9984, 0.0572], ["Ga", 0.679, 0.4231, 0.5508], ["O", 0.4739, 0.4241, 0.2852], ["N", 0.9972, 0.2991, 0.9452], ["Si", 0.5361, 0.0098, 0.8095], ["Ga", 0.6485, 0.0445, 0.2182], ["N", 0.828, 0.4307, 0.5908], ["O", 0.7807, 0.739, 0.4227], ["N", 0.5961, 0.0853, 0.454], ["N", 0.6702, 0.5281, 0.7161]]}, "structure_after_r2scan": {"lattice_angstrom": [[12.199, 0.333, 0.148], [0.333, 12.317, 0.294], [0.148, 0.294, 11.508]], "sites_fractional": [["Ga", 0.4463, 0.0918, 0.3986], ["Si", 0.3577, 0.9768, 0.9864], ["Ga", 0.739, 0.5988, 0.3748], ["O", 0.6937, 0.9198, 0.2618], ["O", 0.3705, 0.0241, 0.5326], ["O", 0.0152, 0.7014, 0.4996], ["Ga", 0.0042, 0.5951, 0.3977], ["O", 0.2428, 0.6353, 0.4628], ["N", 0.6213, 0.5449, 0.4716], ["O", 0.956, 0.0541, 0.5971], ["Ga", 0.7921, 0.7523, 0.5779], ["Ga", 0.2277, 0.7768, 0.0381], ["O", 0.6463, 0.7553, 0.6301], ["N", 0.8869, 0.8531, 0.6307], ["Ga", 0.3389, 0.5701, 0.6067], ["Ga", 0.6652, 0.2382, 0.0203], ["Ga", 0.8424, 0.3497, 0.9236], ["O", 0.9202, 0.8142, 0.2294], ["Si", 0.7427, 0.6562, 0.0893], ["O", 0.3164, 0.0539, 0.3178], ["Si", 0.3733, 0.3961, 0.2148], ["Ga", 0.8542, 0.8899, 0.7931], ["N", 0.2328, 0.9236, 0.9865], ["Ga", 0.037, 0.2519, 0.1014], ["N", 0.2578, 0.4937, 0.7192], ["N", 0.7646, 0.3472, 0.0722], ["O", 0.2792, 0.6841, 0.9018], ["O", 0.483, 0.5202, 0.8841], ["Si", 0.2627, 0.3569, 0.7619], ["N", 0.0632, 0.5602, 0.8873], ["N", 0.3392, 0.2726, 0.6746], ["Ga", 0.5755, 0.2613, 0.3599], ["N", 0.0832, 0.4563, 0.4272], ["Si", 0.81, 0.5119, 0.7075], ["O", 0.9538, 0.2198, 0.7322], ["Ga", 0.3069, 0.1582, 0.5824], ["O", 0.7081, 0.5792, 0.9893], ["N", 0.8378, 0.0202, 0.8656], ["O", 0.5414, 0.9117, 0.738], ["O", 0.0932, 0.0455, 0.3494], ["O", 0.5979, 0.1118, 0.7404], ["Ga", 0.9868, 0.6771, 0.9434], ["Ga", 0.5874, 0.8651, 0.015], ["O", 0.8631, 0.6319, 0.6665], ["O", 0.259, 0.8371, 0.422], ["Ga", 0.0156, 0.0463, 0.2204], ["Ga", 0.749, 0.1266, 0.7953], ["Ga", 0.4205, 0.4023, 0.959], ["N", 0.5265, 0.1546, 0.2442], ["Ga", 0.4328, 0.33, 0.5584], ["Ga", 0.4501, 0.1798, 0.1098], ["Ga", 0.487, 0.5288, 0.3883], ["O", 0.3914, 0.2295, 0.4497], ["O", 0.3968, 0.4635, 0.0967], ["Si", 0.9592, 0.9394, 0.5345], ["O", 0.1078, 0.1151, 0.8654], ["O", 0.2545, 0.7354, 0.1852], ["O", 0.155, 0.2562, 0.3178], ["Ga", 0.1564, 0.7594, 0.5176], ["O", 0.1758, 0.1147, 0.5323], ["O", 0.1364, 0.315, 0.767], ["Ga", 0.4116, 0.656, 0.8247], ["Ga", 0.9882, 0.7243, 0.6756], ["O", 0.0369, 0.6257, 0.2454], ["O", 0.4415, 0.8729, 0.0292], ["O", 0.5175, 0.2735, 0.9989], ["Ga", 0.1851, 0.6028, 0.8025], ["Ga", 0.7168, 0.4414, 0.1846], ["N", 0.5883, 0.306, 0.5352], ["Ga", 0.9375, 0.3988, 0.4902], ["Ga", 0.1186, 0.4034, 0.2733], ["N", 0.7164, 0.5838, 0.2161], ["O", 0.5524, 0.7188, 0.8521], ["O", 0.2671, 0.4516, 0.2835], ["O", 0.8741, 0.5207, 0.3939], ["Si", 0.6167, 0.8025, 0.7593], ["O", 0.8932, 0.9516, 0.4133], ["Ga", 0.3158, 0.7274, 0.3238], ["O", 0.3584, 0.0793, 0.0709], ["Ga", 0.0636, 0.4365, 0.9762], ["Ga", 0.0752, 0.1775, 0.428], ["N", 0.0651, 0.3941, 0.1294], ["Si", 0.912, 0.1787, 0.6093], ["Si", 0.0518, 0.2297, 0.8245], ["O", 0.7781, 0.1685, 0.6382], ["O", 0.7274, 0.8164, 0.8248], ["Ga", 0.2348, 0.4831, 0.4426], ["O", 0.4052, 0.0313, 0.8593], ["Ga", 0.2338, 0.9871, 0.447], ["Ga", 0.1124, 0.0213, 0.9924], ["O", 0.1394, 0.7082, 0.6825], ["Ga", 0.844, 0.0348, 0.0251], ["N", 0.4332, 0.6634, 0.6627], ["Ga", 0.5737, 0.6211, 0.6095], ["O", 0.883, 0.669, 0.0746], ["O", 0.0666, 0.7487, 0.0538], ["N", 0.7361, 0.1192, 0.1169], ["O", 0.6893, 0.778, 0.0795], ["Ga", 0.2435, 0.1595, 0.2297], ["O", 0.9447, 0.1931, 0.222], ["O", 0.3004, 0.3507, 0.8987], ["Ga", 0.6369, 0.1578, 0.5753], ["O", 0.0887, 0.8997, 0.536], ["O", 0.3391, 0.2738, 0.1787], ["O", 0.1387, 0.1326, 0.1196], ["N", 0.3822, 0.467, 0.4965], ["Ga", 0.814, 0.8613, 0.3299], ["O", 0.8521, 0.4742, 0.8355], ["O", 0.4495, 0.6606, 0.3265], ["N", 0.9498, 0.2477, 0.4865], ["Ga", 0.8027, 0.2333, 0.1949], ["O", 0.9585, 0.7775, 0.83], ["O", 0.7367, 0.2521, 0.8748], ["Ga", 0.6241, 0.5673, 0.8664], ["O", 0.6052, 0.9961, 0.9353], ["Si", 0.9821, 0.7198, 0.1638], ["O", 0.7117, 0.3199, 0.296], ["N", 0.9806, 0.9967, 0.0795], ["Ga", 0.6802, 0.4172, 0.5658], ["O", 0.4872, 0.3973, 0.2928], ["N", 0.9914, 0.2963, 0.9435], ["Si", 0.5321, 0.0172, 0.8177], ["Ga", 0.6499, 0.0586, 0.2677], ["N", 0.8279, 0.4184, 0.6062], ["O", 0.7765, 0.7363, 0.4225], ["N", 0.6097, 0.103, 0.4329], ["N", 0.6677, 0.5318, 0.7161]]}, "run_times": ["r²SCAN and HSE06 on the channel's crystal in our DFT code (8 atoms): 8 s on 16 vCPUs (Intel Xeon).", "melt, quench and vibrations of the glass with PET-MAD, 6 runs (127 atoms): 2,746 to 3,170 s each on 4 vCPUs (AMD EPYC).", "r²SCAN relaxation of the glass in our DFT code, 6 runs (127 atoms): 212 to 664 s each on 16 vCPUs (Intel Xeon).", "levels of the glass in our DFT code, once with HSE06 and twice with dielectric-dependent PBE0, 6 runs (127 atoms): 625 to 911 s each on 16 vCPUs (Intel Xeon).", "melt and quench of the insulator on the channel with PET-MAD, 10 runs (298 atoms): 1,066 to 2,750 s each on 16 vCPUs (AMD EPYC, Intel Xeon).", "r²SCAN relaxation of the stack in our DFT code, 10 runs (394 atoms): 222 to 435 s each on 16 vCPUs (Intel Xeon)."]}